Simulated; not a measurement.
{"formula": "NaLi2IrCl8", "space_group": "P-1", "property": "effective masses", "method": {"name": "r²SCAN+rVV10 without spin–orbit coupling or phonons, as the bare bands' conductivity masses, averaged over each edge's carriers at 300 K", "program": "The DFT code and BoltzTraP2 26.3.1"}, "notes": ["A carrier's mass is the harmonic mean over directions.", "The distance to the next band is the least at one k-point, among the states within 0.1 eV of the edge.", "Spin–orbit coupling on its heavy atoms can change the masses markedly.", "The moments are held in their order, which a real crystal may have lost at 300 K. Another order, even of nearly the same energy, can halve or double a heavy mass.", "The remaining notes are on the crystal's structure and ground state.", "Without a U, the gap in r²SCAN+rVV10 of a compound with moments on an open d shell can be several times too narrow.", "The magnetic orders were compared without spin–orbit coupling, which is strong on Ir, and can change which is lowest.", "r²SCAN+rVV10 can choose the wrong magnetic order, or give one to a crystal that really has none."], "caution": "Some of these results are doubtful; see the notes after them.", "values": {"electron_mass_mₑ": 13, "electron_masses_by_direction_mₑ": {"at 21° from [1−10]": 7.7, "at 12° from c": 13, "at 21° from [11−1]": 38}, "electron_density_of_states_mass_mₑ": 7.2, "effective_density_of_conduction_states_at_300_K_per_cm3": 4.8e+20, "distance_to_the_next_conduction_band_of_its_spin_eV": 0.13, "hole_mass_mₑ": 6.2, "hole_masses_by_direction_mₑ": {"at 5° from [1−11]": 4.5, "at 6° from [1−1−1]": 5.6, "at 21° from [110]": 13}, "hole_density_of_states_mass_mₑ": 8.2, "effective_density_of_valence_states_at_300_K_per_cm3": 5.9e+20, "distance_to_the_next_valence_band_of_its_spin_eV": 0.0}, "structure": {"cell": {"a": 6.072, "b": 6.123, "c": 7.891, "alpha": 68.97, "beta": 90.52, "gamma": 80.33}, "sites": [["Na", "1a", 0, 0, 0], ["Li", "2i", 0.4621, 0.3214, 0.1822], ["Ir", "1b", 0, 0, 0.5], ["Cl", "2i", 0.0656, 0.2747, 0.2194], ["Cl", "2i", 0.1399, 0.216, 0.6436], ["Cl", "2i", 0.3539, 0.7781, 0.5188], ["Cl", "2i", 0.405, 0.7329, 0.0751]], "relaxed_in": "r²SCAN+rVV10", "starting_structure": "a calculated one from the Alexandria database"}, "ground_state": {"method": "r²SCAN+rVV10", "program": "dft", "energy_above_hull_meV_per_atom": 81, "magnetic_order": "antiferromagnetic"}, "notes_on_the_results": {"notes": ["HSE06 puts a band edge in another valley, so the masses may differ from these.", "The gap of these bands, 0.12 eV, is well under HSE06's, 0.61, so their edges may be other states than the real ones, or have other shapes.", "The magnetic cell is twice as large as the crystal's primitive cell. That folds the bands, so the next band can be the same one, brought from another wavevector.", "The remaining notes are on the crystal's structure and ground state.", "By the formula's charges, its Ir has four 5d electrons, and in an octahedron spin–orbit coupling usually leaves such an ion with no moment (J = 0). So the real crystal may well have no moments on Ir, and no order of them. In our tests K₂OsBr₆ and Ba₂YIrO₆ kept their moments even with the coupling, though both are really non-magnetic (Warzanowski et al., doi:10.1103/PhysRevB.108.125120, 2023; and Hammerath et al., arXiv:1707.06027, 2017).", "Spin–orbit coupling takes the ground state's largest spin moment from 0.77 to 0.49 μB."], "on_the_method": {"known_error": "We have no test on magnets or on bands as narrow as its electrons' and holes', whose masses depend strongly on the functional, and whose real carriers often hop as small polarons."}}, "run_times": {"this_property": ["r²SCAN+rVV10 single point with band energies, 5 runs (24 atoms, 192 k-points, spin-polarised): from 27 s (bands at 14 k-points) to 79 s (bands at 320 k-points) on 16 vCPUs (AMD EPYC), summing to 4.4 min.", "BoltzTraP2, band interpolation and Boltzmann transport (24 atoms, 18 bands, 328 irreducible k-points): 12 s on 4 vCPUs (AMD EPYC).", "Together these used 71 vCPU-minutes."]}}